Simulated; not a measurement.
{"formula": "LaY6Ni3", "space_group": "Cmc2_1", "property": "relaxed structure and formation energy", "method": {"name": "r²SCAN", "program": "dft", "known_error": "On alloys and other crystals with few anions or none in our tests, it missed measured formation enthalpies by 0.05 eV per atom and volumes by 1.5% on average. Its competing phases and elements may have used any of our builds. Put on one zero, their energies agreed within 0.13 meV per atom in nine of ten, but about one magnetic run in fifty ended in another state."}, "notes": ["A learned potential took the relaxation's first steps, and DFT finished it. No distortion of lower symmetry was looked for, except any that an order of spins or orbitals brings, so the crystal may be unstable against one.", "The hull is built from a list of measured and predicted phases of these elements, in the same method. Most of those were relaxed by a learned potential and then loosely by DFT, which in a few left the potential's cell as it was.", "In our tests the cohesive energies of 22 transition metals missed by 0.4 eV per atom on average, and a compound carries its elements' errors in proportion.", "The states at the Fermi level are averaged over about 0.1 eV.", "A label such as Y1 counts that element's sites, in the structure's order.", "The formation energy is relative to double hcp La, hcp Y (ferromagnetic in r²SCAN, unlike the real metal; the moments lower that metal by about 40 meV per Y atom) and ferromagnetic fcc Ni.", "Our list of phases has no other structure of this formula, so none was compared."], "caution": "Some of these results are doubtful; see the notes after them.", "values": {"formation_energy_eV_per_atom": -0.182, "energy_above_hull_meV_per_atom": 53, "cohesive_energy_eV_per_atom": 4.44, "band_gap_eV": 0.0, "states_at_fermi_level_per_eV_per_atom": 0.77, "unenhanced_sommerfeld_coefficient_mJ_per_K2_per_mol_of_atoms": 1.81, "density_g_per_cm3": 5.48, "volume_Å3_per_atom": 25.71, "magnetic_order": "ferromagnetic", "kind_of_order_is_decided_in_this_method": false, "net_moment_μB_per_formula_unit": 0.39, "dimensions_of_bonding": 3, "is_polar": true, "nearest_neighbours_Å": {"La–Ni": 2.56, "Y–Ni": 2.65}, "neighbours": {"La": "1 Ni at 2.56 Å and 10 Y at 3.40 to 3.90 Å [3 more Ni at 3.59 to 3.73 Å]", "Y1": "3 Ni (2 at 2.65 and 1 at 2.70 Å), 6 Y at 3.34 to 3.54 Å and 1 La at 3.40 Å", "Y2": "4 Ni (2 at 3.13 and 2 at 3.17 Å), 10 Y at 3.49 to 4.07 Å and 1 La at 3.90 Å", "Y3": "4 Ni at 2.65 to 2.91 Å, 8 Y at 3.39 to 3.82 Å and 2 La at 3.54 and 3.82 Å", "Y4": "3 Ni (1 at 2.84, 1 at 2.96 and 1 at 3.37 Å, the nearest two 132° apart), 9 Y at 3.34 to 4.07 Å and 2 La at 3.45 and 3.56 Å [1 more Ni at 4.04 Å]", "Ni1": "1 La at 2.56 Å and 7 Y (5 at 2.70 to 2.88 and 2 at 3.37 Å)", "Ni2": "7 Y at 2.65 to 3.17 Å"}, "lowest_mixture_of_other_formulas": [{"formula": "Y3Ni", "space_group": "Pnma", "share_of_atoms": 0.6, "formation_energy_eV_per_atom": -0.206, "structure_is_from": "the Materials Project"}, {"formula": "YNi", "space_group": "Pnma", "share_of_atoms": 0.3, "formation_energy_eV_per_atom": -0.374, "structure_is_from": "the Materials Project"}, {"formula": "La", "share_of_atoms": 0.1}], "energy_above_that_mixture_meV_per_atom": 53}, "structure": {"cell": {"a": 11.024, "b": 13.164, "c": 7.088}, "sites": [["La", "4a", 0, 0.1806, 0], ["Y", "4a", 0, 0.2765, 0.4458], ["Y", "4a", 0, 0.4719, 0.1025], ["Y", "8b", 0.17, 0.0396, 0.6094], ["Y", "8b", 0.2233, 0.3104, 0.7577], ["Ni", "4a", 0, 0.0843, 0.3137], ["Ni", "8b", 0.1938, 0.3918, 0.3892]], "relaxed_in": "r²SCAN", "before_relaxation": {"source": "a calculated one from the Alexandria database", "space_group": "Cmc2_1", "cell": {"a": 11.117, "b": 13.087, "c": 7.127}, "sites": [["La", "4a", 0, 0.18, 0], ["Y", "4a", 0, 0.2726, 0.4541], ["Y", "4a", 0, 0.4715, 0.1121], ["Y", "8b", 0.1707, 0.0401, 0.6137], ["Y", "8b", 0.2242, 0.3096, 0.763], ["Ni", "4a", 0, 0.0795, 0.3196], ["Ni", "8b", 0.1925, 0.3938, 0.3991]]}}, "notes_on_the_results": {"notes": ["Its moments are too faint for the states to be ranked, so the kind of order isn't decided.", "DFT often gives a metal weak moments that the real one lacks, so this one's may not be real."]}, "run_times": {"relaxation_and_ground_state": ["The learned potential PET-OMat, first guess at the structure, which DFT may not use (20 atoms): 14 s on 4 vCPUs (AMD EPYC).", "r²SCAN single point, 2 runs (20 atoms): 58 s (64 k-points, light settings) and 1.7 min (16 k-points, spin-polarised) on 4 vCPUs (Intel Xeon).", "r²SCAN single point, 9 runs (20 atoms, spin-polarised): from 39 s (64 k-points, light settings) to 3.9 min (180 k-points) on 16 vCPUs (Intel Xeon), summing to 13 min.", "r²SCAN relaxation (20 atoms, 90 k-points, spin-polarised, 6 steps): 4.5 min on 16 vCPUs (Intel Xeon).", "r²SCAN single point with band energies (20 atoms, 180 k-points, bands at 100 k-points, spin-polarised): 4.7 min on 16 vCPUs (Intel Xeon).", "Together these used 6.1 vCPU-hours."]}}